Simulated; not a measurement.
{"formula": "Sr4Ag3Au5", "space_group": "Pm", "property": "Mössbauer parameters", "of": {"nucleus": "197Au"}, "method": {"name": "r²SCAN", "program": "dft", "known_error": "Those of linear gold(I) were 11 to 38% too small, and those of square-planar gold(III) up to 1.9 mm/s off, most of all where the measured one is near zero."}, "notes": ["Spin–orbit coupling is left out, which can move the gradients at and beside Au. In our tests it moved some heavy elements' by next to nothing, and Bi's in Bi₂Se₃ by over half.", "The line was fitted to shifts from −1.47 to +2.45 mm/s, so one outside that range may be further off."], "structure": {"cell": {"a": 7.573, "b": 4.759, "c": 8.276, "beta": 90.48}, "sites": [["Sr", "1a", 0, 0, 0], ["Sr", "1a", 0.4944, 0, 0.0834], ["Sr", "1b", 0.0078, 0.5, 0.5773], ["Sr", "1b", 0.5043, 0.5, 0.4917], ["Ag", "1a", 0.3204, 0, 0.7052], ["Ag", "1a", 0.8131, 0, 0.3712], ["Ag", "1b", 0.6871, 0.5, 0.8695], ["Au", "1a", 0.2109, 0, 0.3834], ["Au", "1a", 0.7162, 0, 0.6964], ["Au", "1b", 0.2029, 0.5, 0.2027], ["Au", "1b", 0.2902, 0.5, 0.8738], ["Au", "1b", 0.7873, 0.5, 0.1959]], "relaxed_in": "r²SCAN", "starting_structure": "a guess, made by putting other elements into another crystal's structure, and relaxing or resizing it with learned potentials"}, "values": {"sites": {"Au1": {"isomer_shift_mm_per_s": null, "quadrupole_splitting_mm_per_s": 1.94, "Vzz_1e21_V_per_m2": 18.2, "asymmetry": 0.21, "Vzz_axis": "at 87° to its shortest bond (to Ag)"}, "Au2": {"isomer_shift_mm_per_s": null, "quadrupole_splitting_mm_per_s": 1.84, "Vzz_1e21_V_per_m2": 17.1, "asymmetry": 0.29, "Vzz_axis": "at 83° to its shortest bond (to Ag)"}, "Au3": {"isomer_shift_mm_per_s": null, "quadrupole_splitting_mm_per_s": 1.91, "Vzz_1e21_V_per_m2": 17.9, "asymmetry": 0.24, "Vzz_axis": "at 82° to its shortest bond (to Au)"}, "Au4": {"isomer_shift_mm_per_s": null, "quadrupole_splitting_mm_per_s": 2.01, "Vzz_1e21_V_per_m2": 18.7, "asymmetry": 0.3, "Vzz_axis": "at 84° to its shortest bond (to Ag)"}, "Au5": {"isomer_shift_mm_per_s": null, "quadrupole_splitting_mm_per_s": 1.95, "Vzz_1e21_V_per_m2": 18.2, "asymmetry": 0.25, "Vzz_axis": "at 85° to its shortest bond (to Ag)"}}}, "ground_state": {"method": "r²SCAN", "program": "dft", "energy_above_hull_meV_per_atom": 0, "magnetic_order": "none"}, "notes_on_the_results": {"notes": ["The parameters are for atoms at rest. Velocities are for the γ ray of 77.3 keV. The splitting has the sign of eQVzz, for the ground level's tabulated quadrupole moment Q of +547 mb (Stone, IAEA, INDC(NDS)-0833, 2021). A site's number counts its element's sites in the structure's order.", "At Au1 the isomer shift comes out as +5.16 mm/s.", "At Au2 the isomer shift comes out as +5.36 mm/s.", "At Au3 the isomer shift comes out as +4.87 mm/s.", "At Au4 the isomer shift comes out as +5.18 mm/s.", "At Au5 the isomer shift comes out as +5.43 mm/s.", "By Löwdin's projections in the DFT code, Au1's d orbitals hold 9.74 electrons, and dxy + dx²−y² − (dxz + dyz)/2 − dz² is 0.00, with z along the axis of Vzz; Au4's d orbitals hold 9.74 electrons, and dxy + dx²−y² − (dxz + dyz)/2 − dz² is 0.00, with z along the axis of Vzz; Au5's d orbitals hold 9.74 electrons, and dxy + dx²−y² − (dxz + dyz)/2 − dz² is 0.00, with z along the axis of Vzz. These counts move charge from anions to cations, so they compare only between sites with like neighbours, and to about 0.03 electron. A positive imbalance makes Vzz more positive, but uneven p orbitals, which aren't counted, often outweigh it.", "The isomer shift is against a source in Pt, from the density at the nucleus by a straight line that is fitted to the measured shifts of 12 sites. It misses those by nearly a fifth of their range, so the shift isn't given as a value."]}, "run_times": {"this_property": ["r²SCAN single point with electric field gradients (12 atoms, 660 k-points): 92 s on 16 vCPUs (Intel Xeon).", "r²SCAN single point with electric field gradients on a coarser k-mesh as a check (12 atoms, 288 k-points): 70 s on 4 vCPUs (Intel Xeon).", "r²SCAN single point (12 atoms, 288 k-points): 44 s on 16 vCPUs (AMD EPYC).", "Together these used 41 vCPU-minutes."]}}